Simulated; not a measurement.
{"formula": "Hf2PdSb", "space_group": "P2_1/m", "property": "plasma frequency and Fermi velocity", "method": {"name": "r²SCAN", "program": "The DFT code and BoltzTraP2 26.3.1", "known_error": "In our tests on 28 metals, its plasma frequencies missed the measured ones by 13% in the median and were mostly too high, most of all in the magnets Fe and FeSn, at 1.7 and 2.6 times the measured."}, "notes": ["BoltzTraP2 interpolated the bands from 876 irreducible k-points. The sums over the Fermi surface are at 300 K, without spin–orbit coupling. The plasma frequency is Drude's, unscreened. All electrons are taken to have one mean free path λ, which isn't calculated. Correlations that make electrons heavier are left out."], "values": {"plasma_frequency_eV": 2.94, "rms_fermi_velocity_1e5_m_per_s": 3.55, "resistivity_times_mean_free_path_1e-16_ohm_m2": 22.0, "lowest_plasma_frequency_eV": 2.23, "highest_plasma_frequency_eV": 3.82, "resistivity_times_mean_free_path_along_best_axis_1e-16_ohm_m2": 13.4, "resistivity_times_mean_free_path_along_worst_axis_1e-16_ohm_m2": 36.3}, "structure": {"cell": {"a": 5.597, "b": 3.942, "c": 7.933, "beta": 109.04}, "sites": [["Hf", "2e", 0.1851, 0.25, 0.4186], ["Hf", "2e", 0.7399, 0.25, 0.936], ["Pd", "2e", 0.1301, 0.25, 0.8066], ["Sb", "2e", 0.6141, 0.25, 0.2973]], "relaxed_in": "r²SCAN", "starting_structure": "a calculated one from the Alexandria database"}, "ground_state": {"method": "r²SCAN", "program": "dft", "energy_above_hull_meV_per_atom": 80, "magnetic_order": "none"}, "notes_on_the_results": {"notes": ["The plasma frequency is 3.82 eV along b, 2.54 normal to the bc plane and 2.23 along c, with a root mean square of 2.94. On their own k-mesh, these sums have 0.54 states per eV and atom at the Fermi level.", "The resistivity times λ is 13.4 × 10⁻¹⁶ Ω m² along b, 29.1 at 2° from the normal to the bc plane and 36.3 at 2° from c, with a harmonic mean of 22.0."]}, "run_times": {"this_property": ["r²SCAN single point with band energies, 5 runs (8 atoms, 270 k-points): from 14 s (bands at 126 k-points) to 33 s (bands at 320 k-points) on 16 vCPUs (Intel Xeon), summing to 2.0 min.", "BoltzTraP2, band interpolation and Boltzmann transport, 3 runs (8 atoms, 6 bands): from 3 s (126 irreducible k-points) to 5 s (876 irreducible k-points) on 4 vCPUs (AMD EPYC), summing to 12 s.", "Together these used 33 vCPU-minutes."]}}